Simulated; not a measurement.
{"formula": "Cu2CdSnS4", "space_group": "I-42m", "property": "vacancy", "of": {"defect": "Sn vacancy", "ends_as": "Cu on Sn's site beside a vacancy of Cu", "charge": 0}, "method": {"name": "r²SCAN supercell, relaxed in a fixed cell", "program": "dft", "known_error": "In 25 pure metals the vacancy's energy was 0.3 eV from the measured one on average and up to 1.1 eV off, and five vacancies other than O's in compounds with a gap were 0.2 to 1.1 eV too low; no alloy or metallic compound was checked, and of magnetic compounds only two oxides, whose O vacancies were 0.3 and 0.9 eV too high."}, "notes": ["It is in a supercell of 64 atoms that repeats every 11.2 Å.", "In the compound the chemical potential of Sn is at most its element's, and wherever it is lower, the vacancy costs less by as much.", "This functional tends to spread holes that may really be localised, with a distortion and a deep level, and no starting structure was made to localise a single one.", "Only the neutral defect was calculated, though in a crystal with a gap a charged one may cost less.", "The values leave out spin–orbit coupling.", "The remaining notes are on the crystal's structure and ground state.", "r²SCAN puts Cu's and Ag's filled d levels too high, so such a compound's gap is typically 0.6 to 1.1 eV too narrow, and can close."], "caution": "Some of these results are doubtful; see the notes after them.", "values": {"formation_energy_with_its_atom_put_in_its_element_eV": 2.36, "the_same_with_no_atom_moved_eV": 4.19, "element_as": "grey Sn (space group Fd-3m)", "change_of_net_moment_muB": null}, "structure": {"cell": {"a": 5.582, "c": 10.882}, "sites": [["Cu", "4d", 0, 0.5, 0.25], ["Cd", "2a", 0, 0, 0], ["Sn", "2b", 0, 0, 0.5], ["S", "8i", 0.2416, 0.2416, 0.3603]], "relaxed_in": "r²SCAN", "starting_structure": "a calculated one from the Materials Project"}, "ground_state": {"method": "r²SCAN", "program": "dft", "energy_above_hull_meV_per_atom": 6, "magnetic_order": "none"}, "notes_on_the_results": {"notes": ["Relaxing moves the nearest atoms: 4 S by 0.16 Å inwards on average. One Cu atom moves into the empty site and leaves its own, so the defect is an antisite beside a vacancy of Cu. The distances that shorten by 0.4 Å or more, to under 3.6 Å, are 1 Cu–S from 6.08 to 2.28 Å, 1 Cu–S from 4.68 to 2.29 Å and 1 Cu–S from 4.52 to 2.30 Å.", "It has a moment of 1.10 μB. This cell's electrons don't divide between the spins in whole numbers, as a lone defect's would, so its moment is unsure. The crystal's gap in r²SCAN is 0.29 eV, and the vacancy leaves 4.0 holes in the valence band or near it. Electrons or holes crowd the band of so small a cell, and an estimate of that, 0.18 eV, has been taken off the energy. Even so, the vacancy's energy can lie 0.5 eV from a lone one's.", "A learned potential (PET-OMat) gave DFT its first guess. It also pushed the atoms around this vacancy to look for other minima, and the lowest that it reached in that way led DFT to a higher form. Four further starting structures for DFT had a new bond or two between the vacancy's anions. Those gave no clearly lower form. The potential also relaxed nearby atoms of other elements into the empty site. Only its lowest result was a further starting structure for DFT, with one Cu moved in from 3.9 Å away. That led to the lowest form. No run began with a new bond between the anions around the site that the Cu left, which might lower the form with the moved Cu. A form with the site still empty could persist behind a barrier, which wasn't calculated. Such a search can miss a still lower form. Also relaxed: the same site from its first guess, 1.19 eV higher (its largest move is Cd's 0.23 Å); the same site from a pushed guess, 1.58 eV higher (its largest move is S's 0.96 Å and its shortest new contact is S–S at 2.15 Å); the same site from a starting structure with bonded anions, 2.02 eV higher (its largest move is S's 0.98 Å and its shortest new contact is S–S at 2.15 Å). Part of that comparison is only on the relaxation's coarser k-points."]}, "run_times": {"this_property": ["The learned potential PET-OMat, relaxations of a supercell with a vacancy (63 atoms, 1 defect position): 31 s on 16 vCPUs (AMD EPYC).", "r²SCAN relaxation in a fixed cell, 17 runs (2×2×2 k-mesh): from 29 s (63 atoms, 5 steps) to 82 s (63 atoms, spin-polarised, 5 steps) on 16 vCPUs, summing to 15 min.", "r²SCAN single point, 25 runs (63 atoms, spin-polarised): from 28 s (2×2×2 k-mesh) to 4.9 min (32 k-points) on 16 vCPUs, summing to 25 min.", "r²SCAN single point, 8 runs: from 6 s (8 atoms, 4×4×4 k-mesh) to 29 min (63 atoms, 2×2×2 k-mesh, spin-polarised) on 4 vCPUs, summing to 68 min.", "Together these used 15 vCPU-hours.", "Its runs, timed or not, include those on the perfect crystal, but not any shared ones behind its element's energy.", "Besides those, the learned potential PET-OMat, relaxations with an atom of another element moved into the empty site: 3 min on 16 vCPUs (Intel Xeon), for 64 vacancies at once."]}}